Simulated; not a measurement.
{"formula": "LaAg3Cl6", "space_group": "R-3", "property": "refractive index and optical absorption", "method": {"name": "r²SCAN+rVV10 by independent particles, moved to HSE06's gap, without excitons, local fields, phonons or spin–orbit coupling", "program": "dft", "known_error": "In our tests on 54 crystals with direct gaps over 1.2 eV, it missed the refractive index measured below the gap by 3% on average, while Abbe numbers were about a quarter too high, and absorption near the edge was often only half the measured."}, "notes": ["r²SCAN+rVV10 misplaces the f levels of La, so the transitions from or to them are unreliable.", "The onsets rest on HSE06's gap, which is too narrow in such halides, and leave out excitons, which lower a real edge and so take back part of that error. In our tests on five, that gap lay from 1.5 eV under the measured edge of absorption to 0.3 above it.", "The remaining notes are on the crystal's structure and ground state.", "r²SCAN+rVV10 puts Cu's and Ag's filled d levels too high, so such a compound's gap is typically 1 to 2 eV too narrow, and can close."], "structure": {"cell": {"a": 6.768, "c": 19.72}, "sites": [["Ag", "3a", 0, 0, 0], ["Ag", "6c", 0, 0, 0.3182], ["La", "3b", 0, 0, 0.5], ["Cl", "18f", 0.0039, 0.3478, 0.2543]], "relaxed_in": "r²SCAN+rVV10", "starting_structure": "a calculated one from the Alexandria database"}, "values": {"refractive_index_at_long_wavelengths": 1.89, "electronic_permittivity": 3.56, "refractive_index_at_589_nm": 1.93, "refractive_index_at_589_nm_by_polarisation": {"across c": 1.92, "along c": 1.95}, "birefringence_at_long_wavelengths": 0.028, "birefringence_at_589_nm": 0.031, "abbe_number": 31, "onset_of_direct_absorption_at_1_per_μm_eV": 4.83, "onset_above_band_gap_eV": 0.29, "onset_of_direct_absorption_at_10_per_μm_eV": 5.03, "direct_absorption_at_589_nm_per_μm": 0, "efficiency_of_an_ideal_solar_cell_0.5_μm_thick_by_direct_absorption_percent": 0.0}, "ground_state": {"method": "r²SCAN+rVV10", "program": "dft", "energy_above_hull_meV_per_atom": 80, "magnetic_order": "none"}, "notes_on_the_results": {"notes": ["Every transition is moved up by 1.02 eV, which makes the least direct gap 4.61 eV, as in HSE06. The band gap in HSE06 is 4.54 eV, and without phonons nothing is absorbed between the two.", "The transition across r²SCAN+rVV10's least direct gap, at Γ, is forbidden or nearly so: its Kane energy 2|p|²/m is under 0.01 eV. The first transition at that point whose mean Kane energy is 1 eV or more lies 1.16 eV higher.", "The polarisations' onsets lie close together: their spread, from where one reaches 1 per μm to where all do, is 0.04 eV.", "Up to 12 eV, the mean ε₂, smoothed by 0.1 eV, has peaks of 2.9 at 5.8 eV, 5.1 at 7.8 eV and 4.1 at 11.1 eV.", "The remaining notes are on the crystal's structure and ground state.", "The crystal's relaxation began in space group P-1 with 10 atoms in the primitive cell, and ended within 0.03 Å of the higher symmetry of space group R-3."]}, "run_times": {"this_property": ["HSE06 single point with band energies (10 atoms, 3×3×3 k-mesh, bands at 16 k-points): 32 s on 16 vCPUs (Intel Xeon).", "r²SCAN+rVV10 single point with independent-particle optics (10 atoms, 4×4×4 k-mesh, 115 bands, k·p interpolation between the k-points): 2.1 min on 4 vCPUs (Intel Xeon).", "r²SCAN+rVV10 single point with independent-particle optics (10 atoms, 4×4×4 k-mesh, 1 k-point for the optics, 36 empty bands): 57 s on 4 vCPUs (Intel Xeon).", "Together these used 21 vCPU-minutes."]}}